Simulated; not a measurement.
{"formula": "Nb2O5", "space_group": "C2/m", "property": "point defect", "of": {"defect": "O vacancy", "site": ["O", "4i", 0.1487, 0, 0.512]}, "method": {"name": "DD-RSH-CAM supercell at one k-point, with the atoms relaxed from where r²SCAN left them after a search in PBEsol, and corrected for its size, with r²SCAN's changes of energy in a larger supercell of 140 atoms", "program": "VASP 6.6.1, with our DFT code for the band gap and the permittivities, and pydefect 0.10.1 for the correction", "known_error": "Seven anion vacancies' levels were 0.2 eV from measured ones on average; those tests had no larger supercell and no relaxation in the hybrid."}, "notes": ["An element's sites are numbered in the order in which the structure lists them.", "The remaining notes are on the crystal's structure and ground state.", "The gap in r²SCAN is typically 20 to 30% too narrow, by our tests."], "caution": "Some of these results are doubtful; see the notes after them.", "values": {"host_band_gap_eV": 5.03, "stable_charges": [2, 1, 0], "further_charges_may_be_stable": true, "transition_levels": [{"charges": "+2/+1", "above_valence_band_eV": 4.13, "below_conduction_band_eV": 0.9}, {"charges": "+1/0", "above_valence_band_eV": null, "below_conduction_band_eV": null}], "capture_of_a_carrier": {"charge_before": 1, "captures": "hole", "zero_phonon_line_eV": 4.13, "relaxation_energy_eV": 0.7, "mean_phonon_energy_meV": 106, "huang_rhys_factor": 6.6, "classical_barrier_to_nonradiative_capture_eV": 4.21, "emission_peak_if_radiative_eV": 3.43, "emission_width_at_300_K_eV": 0.65}}, "structure": {"cell": {"a": 12.895, "b": 3.824, "c": 3.983, "beta": 90.7}, "sites": [["Nb", "4i", 0.1463, 0, 0.0664], ["O", "2a", 0, 0, 0], ["O", "4i", 0.1487, 0, 0.512], ["O", "4i", 0.3152, 0, 0.996]], "relaxed_in": "r²SCAN", "starting_structure": "a calculated one from the Materials Project"}, "ground_state": {"method": "r²SCAN", "program": "our DFT code", "energy_above_hull_meV_per_atom": 8, "magnetic_order": "none"}, "notes_on_the_results": {"notes": ["Charges from +2 to 0 were calculated, in a supercell of 63 atoms whose images lie 9.5 Å apart. There, at one mean-value k-point, away from Γ, VASP relaxed 19 defect structures with PBEsol, and then, with r²SCAN, the best at each charge that the defect held. A relaxation stops, often at its first step in the second functional, once it is predicted to gain under 4 meV more in the first or 8 meV in the second, and that gain is counted. One that runs out of steps may have up to 50 meV left. The size correction (after Kumagai and Oba) uses a static permittivity of 12 to 27 by axis. Each of three sites of O had its own search through the charges. The numbers here are for the site O2, on which the defect costs least in r²SCAN, to within 0.1 eV, in mid-gap.", "VASP then relaxed the perfect cell and two of the defect's structures in DD-RSH-CAM, on the same lattice. The perfect cell's atoms moved by up to 0.05 Å, which gained 0.28 eV, and the defect's structures were given the same moves beforehand. The valence-band top is the perfect cell's highest level, moved by r²SCAN's step from its k-point to the true top. The gap of 5.03 eV is DD-RSH-CAM's by our DFT code on r²SCAN's structure, plus the 0.16 eV by which relaxing widened it at the cell's k-point. DD-RSH-CAM's share of exact exchange falls from 100% at short range to 21% at long range, which is the inverse of the crystal's electronic permittivity, and is half way between at 0.4 Å. Where a band edge is made of d levels whose shell isn't full, DD-RSH-CAM's gap can be far too wide: by 1 to 3 eV in the monoxides from MnO to NiO (Liu et al., 2020, J. Phys.: Condens. Matter 32, 015502). In our tests it is 0.7 eV too wide in TiO₂, whose shell is empty, and in LiCoO₂, whose cobalt has no moment, it is 6.5 eV where HSE06 gives 4.2.", "With r²SCAN, VASP also relaxed the states that are stable or nearly so in a larger supercell, of 140 atoms whose images lie 12.9 Å apart, and corrected them likewise. That changed their energies by +0.05 eV at +2 and +0.03 eV at +1. DD-RSH-CAM wasn't run in that cell, and its energies at those charges are given the same changes.", "As the Fermi level rises through the gap, the defect's charge goes from +2 to +1, then 0. (+2/+1) lies 4.13 eV above the valence-band top and 0.90 eV below the conduction-band bottom. (+1/0) isn't settled: at a charge of 0, a further electron may well be held like the one before it, but this method can't show by how much. It isn't known whether the defect can turn negative.", "Counting from the valence-band top, the study from r²SCAN's energies, in HSE06's gap of 3.7 eV, has (+2/+1) at 3.33 eV; (+1/0) not settled. That puts (+2/+1) 0.39 eV below HSE06's conduction-band bottom. That study's energy at a charge of +1 isn't plain r²SCAN's, whose self-interaction tends to spread a carrier. The trapped electron's energy is taken from its orbital, as calculated in the same structure without that carrier.", "At a charge of +2, its nearest Nb (at first 1.75 Å away) moves about 0.5 Å outwards. At a charge of +1, with one unpaired electron and 61% of the atoms' spin on one Nb, its nearest Nb (at first 1.75 Å away) moves about 0.45 Å outwards.", "The defect's own relaxation in DD-RSH-CAM gained 0.14 eV at +2 and 0.20 eV at +1. With self-interaction taken out, the study in r²SCAN traps an electron 0.39 eV from the conduction-band bottom, at a charge of +1. Methods can differ by half an eV or more on such a carrier, even on one structure.", "At a charge of +1 the defect can capture a hole from the valence-band top, which frees 4.13 eV. The atoms then move, by 1.0 amu^½ Å in mass-weighted distance, and give 0.70 eV to phonons, so the emission peaks at 3.43 eV. Of that relaxation, 0.26 eV is the correction for the cell's size, mostly for the ions' polarisation beyond it. The motion and its forces are only those within the cell. By the forces that set off that motion, the phonons' mean energy is 106 meV, and so the Huang–Rhys factor is 6.6. That makes the band 0.64 eV wide at half its height in the cold, and 0.65 eV at 300 K. The two states' parabolas cross 4.2 eV up, which is the classical barrier to capture without light. Any error in DD-RSH-CAM's gap passes into these energies. Stiff modes rule the phonons' mean energy, so the Huang–Rhys factor is a lower bound. This hybrid's light wasn't checked against measurement.", "The levels on the other sites are only for information, and are from r²SCAN's energies in the first supercell, counted from HSE06's valence-band top. On O1 it costs 1.22 eV more in mid-gap, and has (+2/+1) at 3.13 eV; (+1/0) not settled. On O3 it costs 1.90 eV more in mid-gap, and has (+2/+1) at 2.77 eV; (+1/0) at 2.94 eV. So a lower state on another site may have been missed.", "The remaining notes are on the crystal's structure and ground state.", "The crystal lies 8 meV per atom above another structure of this formula, a measured one (COD 1528678) in space group C2/c."]}, "run_times": {"this_property": ["Our DFT code, r²SCAN DFPT permittivity and Born charges with their ground state (7 atoms, 100 k-points, further k-points of its own for the field's response): 14 s on 16 vCPUs (AMD EPYC).", "Our DFT code, RPA@r²SCAN dielectric matrix at one q-point with its ground state (7 atoms, 6 k-points, 881 empty bands, 150 eV screening cutoff): 12 s on 4 vCPUs (AMD EPYC).", "Our DFT code, DD-RSH-CAM single point (7 atoms, 100 k-points): 22 s on 16 vCPUs (AMD EPYC).", "Our DFT code, DD-RSH-CAM's screened stand-in single point with band energies (7 atoms, 100 k-points, bands at 3 k-points): 26 s on 16 vCPUs (AMD EPYC).", "Our DFT code, r²SCAN single point (7 atoms, 100 k-points): 2 s on 4 vCPUs (AMD EPYC 9R45).", "Our DFT code, HSE06 single point with band energies (7 atoms, 100 k-points, bands at 3 k-points): 19 s on 16 vCPUs (AMD EPYC).", "Our DFT code, r²SCAN single point with band energies (7 atoms, 192 k-points, bands at 4 k-points): 5 s on 4 vCPUs (Intel Xeon Platinum 8488C).", "Our DFT code, r²SCAN DFPT Γ-point phonons, permittivity and Born charges with their ground state (7 atoms, 100 k-points, further k-points of its own for the field's response): 43 s on 4 vCPUs (Intel Xeon 6975P-C).", "pydefect, finite-size charge corrections, 29 runs: 2 to 6 s each on 4 vCPUs (AMD EPYC), summing to 76 s.", "Its runs, timed or not, include those on the perfect crystal, and the semilocal search for the defect's structures."]}}